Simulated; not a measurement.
{"step": "NHN* → NH* + N*", "face": "Cu(111)", "about": "Part of a network of reactions for the thermal atomic layer deposition of Cu on itself. The slab was cut from the crystal at rev-vdW-DF2's lattice (a = 3.608 Å), and is 6.2 Å thick, with its lowest 50% of atoms held. In rev-vdW-DF2's tests of this slab with Cl, CO and an adatom, a finer k-mesh than the energies' moved an energy of adsorption by up to 0.02 eV (1.4%), a wider cell (where the site was the same) by 0.03 eV (2.2%), and more held layers by 0.04 eV (3.0%), where the percentages are of those energies' mean size.", "method": "Plane-wave PAW DFT in our DFT code. rev-vdW-DF2 made the structures and vibrations, from starts that learned potentials proposed, and r²SCAN+rVV10, optB88-vdW and RPBE are single points on those structures. optB88-vdW is close kin to rev-vdW-DF2, so their agreement shows little, and RPBE has no dispersion, so it binds large fragments too weakly. A star marks what is adsorbed. Each fragment is alone in its cell on a clean face, where a film that grows is crowded and rough. Energies are electronic, with no zero-point energy unless they say so. The slab is Cu64, with its lowest 32 atoms held, in a cell of 0.90 nm² by 22.5 Å, with a dipole correction. Its k-mesh is 2×2 shifted for structures and 4×4 shifted for energies, which are extrapolated from a Gaussian smearing of 0.2 eV. Each energy had a search for lower electronic states. rev-vdW-DF2's also tested for a magnet, and the other methods have spin only where it found one. Wavenumbers are with the slab held still, so by the reduced mass the stretch of a bond to one of its atoms is too low, by up to about half where that atom is much the lighter. Reactants and products are each at their lowest found, and apart, from runs that aren't among those timed here. Atoms count as bonded within 1.22 times the sum of their covalent radii plus 0.1 Å, and hollows of different stacking aren't told apart.", "search": "The learned potential PET-MAD began 18 scans and 40 guesses with the bonds half made, and refined the lowest, which it also tried at 24 other places. Another learned potential climbed from 32 copies of the lowest tops. DFT tried 2 of the lowest paths, and a lower one may exist. Moves between sites and conformers are taken to be faster than the step. One calculator jumped between all these structures, which is the likely cause of any warning on its trajectory's energy.", "known_errors": ["Against 15 barriers of small molecules on Ru, Rh, Ir and NiAl, derived from measurements (three are those of functionals that match molecular beams, one of them RPBE), the mean absolute error was 0.41 eV (46% of the mean size) in rev-vdW-DF2, 0.50 (55%) in r²SCAN+rVV10, 0.35 (39%) in optB88-vdW and 0.16 (18%) in RPBE. On average rev-vdW-DF2 put the 7 from the gas 0.56 eV (77%) too low, the 5 splittings on the surface 0.29 eV (31%) too low and the 3 recombinations 0.28 eV (22%) too high. In rev-vdW-DF2, 29 differences between them of over 0.2 eV (0.87 on average) were 58% off, and 86% had the right sign. So rev-vdW-DF2 missed our pass mark (0.2 eV and 25%, with differences under 50% off and 85% right in sign). RPBE met it. Trends between faces are barely tested. No measured case had a halogen, a precursor or a large ligand, or was on Mo or a silicide.", "A random 162 steps were searched again on PET-MAD alone, about three times as hard and from another seed. In rev-vdW-DF2 its top was over 0.1 eV lower (about 14% of a typical barrier) in 24, and that much higher in 11. Only 10 of the lower ones were converged saddles that lead to the products, and those were at most 0.5 eV lower.", "As a test of the program alone, VASP made r²SCAN+rVV10 single points on the same structures for 1099 steps of smaller fragments without spin. Its barriers differed from our DFT code's by a mean 0.004 eV (0.6% of their mean size), and by at most 0.03."], "outcome": "The top is a saddle that was converged on DFT's forces, with a negative curvature along its mode. DFT relaxations from its two sides gave the structures before and after it. Those could stop at 0.05 eV/Å, so either may be a shelf and no true minimum.", "top_above_the_reactants_eV": {"rev-vdW-DF2": 1.22, "r²SCAN+rVV10": 1.05, "optB88-vdW": 1.24, "RPBE": 1.55, "range": "0.50 eV, 40% of their mean size (0.19 eV without RPBE)"}, "reaction_energy_eV": {"rev-vdW-DF2": -0.05, "r²SCAN+rVV10": -0.38, "optB88-vdW": -0.03, "RPBE": 0.3, "range": "0.68 eV, 358% of their mean size (0.35 eV without RPBE)", "signs": "differ, but only by RPBE's"}, "rates": {"about": "By transition-state theory, at kT/h over the highest in free energy of the top and the two sides, with no tunnelling, diffusion or count of equivalent paths. Where two fragments meet, a constant is per site, and is to be multiplied by both coverages. The adsorbate's atoms vibrate harmonically on a rigid slab, with imaginary modes and those under 50 cm⁻¹ raised to that, which understates the entropy of what is loosely bound.", "°C": [200, 300, 400], "forward": {"rev-vdW-DF2_zero_point_change_to_the_top_eV": -0.04, "rev-vdW-DF2_prefactor_over_the_top_at_300_°C_per_s": "8.7e+11", "log10_rate_constant_per_s": {"rev-vdW-DF2": [-0.7, 1.5, 3.1], "r²SCAN+rVV10": [1.2, 3.1, 4.4], "optB88-vdW": [-0.8, 1.4, 3.0], "RPBE": [-4.1, -1.3, 0.7], "range": [5.3, 4.4, 3.7], "range_without_RPBE": [2.0, 1.7, 1.4]}}, "backward": {"rev-vdW-DF2_zero_point_change_to_the_top_eV": -0.03, "rev-vdW-DF2_prefactor_over_the_top_at_300_°C_per_s": "1.3e+13", "log10_rate_constant_per_s": {"rev-vdW-DF2": [-0.1, 2.2, 3.9], "r²SCAN+rVV10": [-1.8, 0.9, 2.7], "optB88-vdW": [-0.1, 2.3, 3.9], "RPBE": [0.1, 2.4, 4.0], "range": [1.9, 1.5, 1.3], "range_without_RPBE": [1.7, 1.4, 1.2]}}}, "in_rev-vdW-DF2": {"apart": {"NHN*": "N to 2 Cu", "NH*": "N to 3 Cu", "N*": "N to 3 Cu"}, "along_the_path": {"before": {"eV_against_the_top_on_the_structures_mesh": -1.05, "parting_N1–N2_Å": 1.31, "bonded": "N to 3 Cu; N to 2 Cu"}, "top": {"eV_against_the_top_on_the_structures_mesh": 0.0, "parting_N1–N2_Å": 1.91, "bonded": "N to 3 Cu (×2)"}, "after": {"eV_against_the_top_on_the_structures_mesh": -0.82, "parting_N1–N2_Å": 2.99, "bonded": "N to 3 Cu (×2)"}}, "at_the_top": {"bonds_to_the_slab_Å": {"N1–Cu(s)": [1.86, 1.9, 2.01], "N2–Cu(s)": [1.91, 1.93, 2.13]}, "own_bonds_Å": {"N2–H3": 1.03}, "bader_charge_e": -1.23, "bader_charges_e": {"N1": -0.73, "N2": -0.89, "H3": 0.39}, "work_function_eV": {"clean": 5.02, "with_it": 4.9}, "d_band_centre_of_the_bonded_atoms_when_clean_eV": -2.44, "largest_move_of_a_slab_atom_Å": 0.3, "wavenumbers_cm-1": "435i 197 398 417 451 466 661 883 3381", "structure_Å": "N1 0.00 0.00 1.16; N2 -1.91 0.02 1.25; H3 -1.94 0.21 2.26; Cu(s) 1.51 0.86 0.15; Cu(s) 0.28 -1.46 0.04; Cu(s) -0.97 1.16 0.01; Cu(s) -2.29 -1.48 0.13; Cu(s) -3.51 0.86 0.11"}}, "run_times": ["a search for a fragment's poses with the learned potential PET-MAD (67 atoms): 105 s on 16 vCPUs (AMD EPYC).", "a search for a step's saddles with the learned potential PET-MAD (67 atoms): 307 s on 16 vCPUs (AMD EPYC).", "rev-vdW-DF2 search for a saddle and its ends in our DFT code, with the learned potential PET-MAD choosing the steps (67 atoms): 437 s on 16 vCPUs (AMD EPYC).", "rev-vdW-DF2 relaxation of a slab in our DFT code (64 atoms): 33 s on 16 vCPUs (AMD EPYC).", "rev-vdW-DF2 single point on a slab in our DFT code, with a search for lower electronic states, 3 runs (64 to 67 atoms): 61 to 1,081 s each on 16 vCPUs (AMD EPYC, Intel Xeon).", "r²SCAN+rVV10 single point on a slab in our DFT code, with a search for lower electronic states, 2 runs (64 to 67 atoms): 131 to 156 s each on 16 vCPUs (AMD EPYC).", "optB88-vdW single point on a slab in our DFT code, with a search for lower electronic states, 2 runs (64 to 67 atoms): 51 to 63 s each on 16 vCPUs (AMD EPYC).", "RPBE single point on a slab in our DFT code, with a search for lower electronic states, 2 runs (64 to 67 atoms): 42 to 137 s each on 16 vCPUs (AMD EPYC, Intel Xeon).", "searches for saddles and their ends with a learned potential, and not DFT (67 atoms): 19 s on one shared H100.", "rev-vdW-DF2 force constants of an adsorbate by finite differences in our DFT code (67 atoms): 500 s on 16 vCPUs (Intel Xeon)."]}